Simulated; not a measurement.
{"formula": "Co2Pt", "space_group": "Pnma", "property": "magnetic ground state among collinear orders", "method": {"name": "r²SCAN", "program": "dft", "known_error": "On metals of V to Ni other than oxides and halides in our tests, it told rightly whether a magnet has a net moment or is an antiferromagnet in 82 of 96, made strong magnets' net moments 14% too large on average, and gave moments to 13 of 22 that have no magnetic order. Its competing phases and elements may have used any of our builds. Put on one zero, their energies agreed within 0.13 meV per atom in nine of ten, but about one magnetic run in fifty ended in another state."}, "notes": ["The moments are spins alone, and a site's is that within a sphere whose radius is about 0.4 of its atom's shortest bond.", "A label such as Co1 counts that element's sites, in the structure's order.", "The values with spin–orbit coupling rest on a further run, with no atom moved and the spins started along c. All the others leave it out.", "Moments that are too large can reverse the polarisation's sign, as they do in iron.", "r²SCAN puts the magnetic metals Cr, Fe and Co too low in energy beside many of their compounds, so one that has been made can seem unstable, most of all where that element is among its competing phases.", "In our tests r²SCAN made most magnetic metals' net moments too large, a few by over half. A weak moment can be several times too large, and even a large one may not be real."], "caution": "Some of these results are doubtful; see the notes after them.", "structure": {"cell": {"a": 5.188, "b": 3.75, "c": 7.731}, "sites": [["Co", "4c", 0.1098, 0.25, 0.2415], ["Co", "4c", 0.12, 0.25, 0.9198], ["Pt", "4c", 0.1333, 0.25, 0.5884]], "relaxed_in": "r²SCAN", "starting_structure": "a calculated one from the Alexandria database"}, "values": {"magnetic_order": "ferromagnetic", "kind_of_order_is_decided_in_this_method": true, "net_moment_μB_per_formula_unit": 4.26, "magnetisation_T": 1.32, "site_moments_μB": {"Co1": 2.05, "Co2": 2.13, "Pt": 0.34}, "spin_polarisation_at_fermi_level_percent": -72, "with_spin_orbit": {"sizes_of_spin_moments_μB": {"Co": 2.09, "Pt": 0.35}, "net_spin_moment_μB_per_formula_unit": 4.26}, "without_it_on_the_same_k_points": {"sizes_of_spin_moments_μB": {"Co": 2.1, "Pt": 0.35}, "net_spin_moment_μB_per_formula_unit": 4.28}, "list_of_orders": [{"order": "parallel spins", "energy_meV_per_magnetic_atom": 0}, {"order": "spins opposed in none of the Co1–Co2 pairs at 2.49 Å, 1/4 at 2.55 Å, half of the Co1–Co1 pairs at 2.60 Å and half of the Co2–Co2 pairs at 3.69 Å", "energy_meV_per_magnetic_atom": 166}, {"order": "spins opposed in none of the Co1–Co2 pairs at 2.49 Å, none at 2.55 Å, all of the Co1–Co1 pairs at 2.60 Å and all of the Co2–Co2 pairs at 3.69 Å", "energy_meV_per_magnetic_atom": 177}, {"order": "spins opposed in all of the Co1–Co2 pairs at 2.49 Å, none at 2.55 Å, none of the Co1–Co1 pairs at 2.60 Å and none of the Co2–Co2 pairs at 3.69 Å", "energy_meV_per_magnetic_atom": 197}]}, "ground_state": {"method": "r²SCAN", "program": "dft", "energy_above_hull_meV_per_atom": 40}, "notes_on_the_results": {"notes": ["By their coarse meshes of k-points, the list's energies can be several meV off.", "The polarisation is averaged over about 0.1 eV, and is negative since it favours the minority spin.", "This is the lowest state found from 19 collinear starts. The list's distances and energies, per Co, are from rougher runs with fewer k-points, on the structure relaxed from parallel spins. With the two compared states relaxed and with the full k-points, the best other state (spins opposed in all of the Co1–Co2 pairs at 2.49 Å, none at 2.55 Å, none of Co1–Co1 at 2.60 Å and none of Co2–Co2 at 3.69 Å) lies 127 meV per Co higher. The list leaves out further states, from +205 up.", "The best other state, which lay at +197 meV per Co in the rougher runs, has relaxed into a structure that differs from the ground state's by a strain of up to 6.1% and shifts of up to 0.15 Å. A start with parallel spins that is relaxed from there reaches no clearly lower form."]}}